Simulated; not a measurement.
{"material": "CuAu(101) on BaSO₄(001) (baryte structure)", "family": "metal films on oxides and halides", "design": {"metal": "CuAu(101)", "substrate": "BaSO4(001)"}, "interface": "CuAu(101) on BaSO₄(001) (baryte structure)", "metal_structure": "L1₀", "model": "A clean film on a clean face, at 0 K. It is strained to a common cell with at least six of its atoms to a layer, and never to a smaller one or a multiple of that, even where the two lattices match, so it usually meets the face at many different sites. The work of adhesion is the work to part them, or twice the metal's surface energy if that is less. The contact angle follows from it by the Young–Dupré equation.", "method": "r²SCAN+rVV10 with PAW at 450 eV, in the DFT code. The learned potential PET-MAD searched for the face's reconstruction and the film's placing, and DFT relaxed the lowest that it found, with the ceramic's lower half held and the film's outer layers rigid. There is no dipole correction. Each material's crystal and surface energy, and an insulator's band edges, were calculated once beforehand, and aren't among this design's timed runs.", "check_against_measurements": {"summary": "The work of adhesion was compared with published wetting, mostly read at second hand (Harding 1970, Ogino 1973, Li 1992, Gladkikh 2015, and others). Nearly all is of liquid drops, whose works were divided by 0.78, the median ratio of the liquids' measured tensions to the calculated surface energies. On 46 pairs, changes were 0.73 J/m² off, against 0.84 for predicting none, but changes of substrate alone were no better than predicting none, and Fe, Co and Ni on silica came out about 1 J/m² too low. So the least change is supported only for a change of metal. A single contact angle, fitted to all pairs, does better, at 0.60. Pairs that reacted in the laboratory were left out, though some are allowed here, such as Ti on MgO. The angle was not scored, and the height and the barrier are unchecked. Three pairs that were found later, on Y₂O₃ and BaTiO₃, were missed by 0.4 to 0.6 J/m², and leave those figures nearly as they are. Only 16 of the listed crystals were compared, so the rest are unchecked, as are films of Sb, Bi and compounds.", "properties": {"work of adhesion": {"bar": "missed, with an error in a change of 0.73 J/m² where at most 0.45 was allowed, and 73% of signs right where 80% were needed", "least_change_taken_as_resolved": "0.8 J/m²"}}, "failed": {"a work of adhesion's change between two substrates": "an error in a change of 0.68 J/m², against a bar of 0.45 and 0.60 for predicting no change"}}, "known_limit": "The work to part is the strained film's, while the metal's surface energy is the unstrained one. The contact angle, the cap on the work of adhesion and any interface energy therefore mix the two, and may be biased where the strain changes the film's area by over 5%, as it does in this cell. The size of that bias wasn't calculated.", "warnings": ["The film is perfectly ordered, and none of its elements is let gather at a face. Its contact angle is only formal."], "work_of_adhesion_J_per_m2": 0.48, "work_to_part_J_per_m2": 0.48, "work_to_part_before_sides_relax_J_per_m2": 0.52, "work_to_part_by_PET_MAD_J_per_m2": 0.21, "given_back_as_sides_relax_J_per_m2": {"film": 0.03, "ceramic": 0.02}, "contact_angle_degrees": 131, "metal_surface_energy_J_per_m2": 1.41, "ceramic_surface_energy_mean_of_both_faces_J_per_m2": 0.53, "first_layer_above_highest_ceramic_atom_angstrom": 2.34, "first_layer_to_nearest_ceramic_atom": {"Au–O": {"least_angstrom": 3.16, "mean_angstrom": 3.29, "film_atoms": 4, "film_atoms_near_the_least": 4, "near_means_within_angstrom": 0.35}, "Au–Ba": {"least_angstrom": 3.59, "mean_angstrom": 4.18, "film_atoms": 4, "film_atoms_near_the_least": 2, "near_means_within_angstrom": 0.35}, "Au–S": {"least_angstrom": 3.86, "mean_angstrom": 4.25, "film_atoms": 4, "film_atoms_near_the_least": 2, "near_means_within_angstrom": 0.35}, "Cu–O": {"least_angstrom": 2.19, "mean_angstrom": 3.26, "film_atoms": 4, "film_atoms_near_the_least": 1, "near_means_within_angstrom": 0.35}, "Cu–Ba": {"least_angstrom": 3.66, "mean_angstrom": 4.39, "film_atoms": 4, "film_atoms_near_the_least": 1, "near_means_within_angstrom": 0.35}, "Cu–S": {"least_angstrom": 3.37, "mean_angstrom": 4.27, "film_atoms": 4, "film_atoms_near_the_least": 1, "near_means_within_angstrom": 0.35}}, "in_the_top_angstrom_of_a_cell_of_the_bare_face": "3 O, 1 Ba and 1 S", "area_angstrom2": 47.8, "film_principal_strains": [-0.0248, -0.0497], "angle_as_laid_between_film_shortest_in_plane_bond_and_face_shortest_repeat_degrees": 58.6, "k_mesh": [5, 3, 1], "electron_barrier_with_HSE06_edges_eV": 4.65, "ceramic_HSE06_gap_on_its_mesh_eV": 8.26, "barrier_range_over_the_middle_atoms_eV": 0.11, "barrier_definition": "The bulk's HSE06 conduction edge, lined up on the electrostatic potential at the slab's middle atoms, less the slab's r²SCAN+rVV10 Fermi level. The range is the span of those atoms' line-ups. That span is between single sites of a thin, relaxed slab, and isn't the mean's error. In 173 test designs the innermost atoms alone moved the mean by at most about 0.25 eV.", "bulk_HSE06_and_r2SCAN_edges_seconds_on_16_CPUs": 94, "crystals": ["BaSO₄ is indexed in Pnma, with a = 8.848 Å, b = 5.408 Å, c = 7.126 Å, as DFT relaxed it. It started from the Crystallography Open Database's entry 8107510, which PET-MAD relaxed first.", "CuAu is indexed in P4/mmm, with a = 2.845 Å, c = 3.533 Å, as DFT relaxed it. It started from the Crystallography Open Database's entry 9004223, which PET-MAD relaxed first."], "structure_relaxed_by_PET_MAD": {"cell_angstrom": [[0.0, 5.408, 0.0], [-8.848, 0.0, 0.0], [0.0, 0.0, 33.842]], "elements": ["O", "O", "Ba", "O", "O", "S", "S", "O", "O", "Ba", "O", "O", "O", "O", "Ba", "O", "O", "S", "S", "O", "O", "Ba", "O", "O", "O", "O", "Ba", "O", "O", "S", "S", "O", "O", "Ba", "O", "O", "O", "O", "Ba", "O", "O", "S", "S", "O", "O", "Ba", "O", "O", "Cu", "Cu", "Cu", "Cu", "Au", "Au", "Au", "Au", "Cu", "Cu", "Cu", "Cu", "Au", "Au", "Au", "Au", "Cu", "Cu", "Cu", "Cu", "Au", "Au", "Au", "Au", "Cu", "Cu", "Cu", "Cu", "Au", "Au", "Au", "Au"], "positions_angstrom": [[-7.122, 1.111, 5.5], [-0.708, 0.878, 5.826], [-6.027, 3.875, 6.414], [-3.839, 0.068, 6.521], [-3.685, 2.506, 6.386], [-8.257, 1.113, 6.445], [-3.863, 1.338, 7.285], [-8.02, 0.027, 7.463], [-8.248, 2.423, 7.187], [-1.658, 4.076, 7.543], [-5.173, 1.474, 7.966], [-2.744, 1.321, 8.265], [-6.094, 4.061, 9.077], [-3.669, 4.02, 9.445], [-7.23, 1.331, 9.808], [-0.738, 5.271, 10.01], [-0.707, 2.868, 10.0], [-4.996, 4.044, 10.074], [-0.574, 4.069, 10.877], [-5.129, 5.255, 10.929], [-5.162, 2.846, 10.94], [-2.798, 1.37, 11.076], [-8.092, 4.083, 11.498], [-1.666, 4.056, 11.875], [-7.239, 1.384, 12.667], [-0.81, 1.332, 13.075], [-6.095, 4.051, 13.402], [-3.764, 0.168, 13.604], [-3.73, 2.582, 13.59], [-8.318, 1.357, 13.677], [-3.887, 1.382, 14.455], [-8.138, 0.151, 14.541], [-8.184, 2.558, 14.559], [-1.66, 4.096, 14.674], [-5.202, 1.408, 15.109], [-2.778, 1.369, 15.446], [-6.033, 4.098, 16.274], [-3.617, 3.998, 16.733], [-7.175, 1.35, 16.999], [-0.789, 5.339, 17.127], [-0.633, 2.936, 17.412], [-4.98, 4.079, 17.32], [-0.507, 4.248, 18.107], [-5.08, 5.327, 18.12], [-5.184, 2.882, 18.181], [-2.872, 1.467, 18.113], [-8.01, 4.424, 18.651], [-1.572, 4.319, 19.166], [-1.422, 7.066, 21.542], [-5.845, 7.066, 21.492], [-1.412, 4.36, 21.305], [-5.842, 4.368, 21.505], [-3.638, 5.715, 21.444], [-8.032, 5.728, 21.415], [-3.641, 8.41, 21.439], [-8.031, 8.418, 21.453], [-3.392, 7.073, 23.803], [-7.825, 7.067, 23.779], [-3.395, 4.365, 23.793], [-7.82, 4.373, 23.774], [-1.187, 5.708, 23.792], [-5.603, 5.721, 23.832], [-1.185, 8.433, 23.797], [-5.606, 8.423, 23.83], [-0.928, 7.074, 26.126], [-5.352, 7.074, 26.126], [-0.928, 4.37, 26.126], [-5.352, 4.37, 26.126], [-3.14, 5.722, 26.126], [-7.564, 5.722, 26.126], [-3.14, 8.426, 26.126], [-7.564, 8.426, 26.126], [-2.669, 7.074, 28.342], [-7.093, 7.074, 28.342], [-2.669, 4.37, 28.342], [-7.093, 4.37, 28.342], [-0.457, 5.722, 28.342], [-4.881, 5.722, 28.342], [-0.457, 8.426, 28.342], [-4.881, 8.426, 28.342]]}, "structure_relaxed_by_DFT": {"cell_angstrom": [[0.0, 5.408, 0.0], [-8.848, 0.0, 0.0], [0.0, 0.0, 33.842]], "elements": ["O", "O", "Ba", "O", "O", "S", "S", "O", "O", "Ba", "O", "O", "O", "O", "Ba", "O", "O", "S", "S", "O", "O", "Ba", "O", "O", "O", "O", "Ba", "O", "O", "S", "S", "O", "O", "Ba", "O", "O", "O", "O", "Ba", "O", "O", "S", "S", "O", "O", "Ba", "O", "O", "Cu", "Cu", "Cu", "Cu", "Au", "Au", "Au", "Au", "Cu", "Cu", "Cu", "Cu", "Au", "Au", "Au", "Au", "Cu", "Cu", "Cu", "Cu", "Au", "Au", "Au", "Au", "Cu", "Cu", "Cu", "Cu", "Au", "Au", "Au", "Au"], "positions_angstrom": [[-7.122, 1.111, 5.5], [-0.708, 0.878, 5.826], [-6.027, 3.875, 6.414], [-3.839, 0.068, 6.521], [-3.685, 2.506, 6.386], [-8.257, 1.113, 6.445], [-3.863, 1.338, 7.285], [-8.02, 0.027, 7.463], [-8.248, 2.423, 7.187], [-1.658, 4.076, 7.543], [-5.173, 1.474, 7.966], [-2.744, 1.321, 8.265], [-6.094, 4.061, 9.077], [-3.669, 4.02, 9.445], [-7.23, 1.331, 9.808], [-0.738, 5.271, 10.01], [-0.707, 2.868, 10.0], [-4.996, 4.044, 10.074], [-0.574, 4.069, 10.877], [-5.129, 5.255, 10.929], [-5.162, 2.846, 10.94], [-2.798, 1.37, 11.076], [-8.092, 4.083, 11.498], [-1.666, 4.056, 11.875], [-7.226, 1.374, 12.64], [-0.796, 1.333, 13.035], [-6.082, 4.048, 13.421], [-3.75, 0.163, 13.586], [-3.714, 2.573, 13.575], [-8.309, 1.352, 13.648], [-3.885, 1.374, 14.442], [-8.137, 0.149, 14.513], [-8.175, 2.553, 14.524], [-1.659, 4.087, 14.706], [-5.216, 1.401, 15.063], [-2.796, 1.358, 15.447], [-6.038, 4.097, 16.218], [-3.625, 3.987, 16.664], [-7.186, 1.37, 17.003], [-0.807, 5.388, 17.11], [-0.673, 2.973, 17.272], [-4.981, 4.084, 17.259], [-0.524, 4.249, 18.04], [-5.07, 5.34, 18.042], [-5.187, 2.9, 18.131], [-2.864, 1.496, 18.164], [-8.014, 4.378, 18.56], [-1.57, 4.272, 19.107], [-1.42, 7.066, 21.528], [-5.844, 7.068, 21.482], [-1.413, 4.362, 21.286], [-5.842, 4.369, 21.496], [-3.633, 5.718, 21.459], [-8.037, 5.725, 21.418], [-3.636, 8.416, 21.455], [-8.034, 8.417, 21.441], [-3.394, 7.073, 23.804], [-7.829, 7.067, 23.778], [-3.401, 4.364, 23.795], [-7.822, 4.371, 23.764], [-1.189, 5.708, 23.789], [-5.608, 5.72, 23.827], [-1.186, 8.432, 23.79], [-5.612, 8.422, 23.825], [-0.928, 7.072, 26.107], [-5.351, 7.072, 26.107], [-0.928, 4.368, 26.107], [-5.351, 4.368, 26.107], [-3.14, 5.72, 26.107], [-7.563, 5.72, 26.107], [-3.14, 8.424, 26.107], [-7.563, 8.424, 26.107], [-2.668, 7.072, 28.323], [-7.092, 7.072, 28.323], [-2.668, 4.368, 28.323], [-7.092, 4.368, 28.323], [-0.456, 5.72, 28.323], [-4.88, 5.72, 28.323], [-0.456, 8.424, 28.323], [-4.88, 8.424, 28.323]]}, "run_times": ["search of a film's placings with PET-MAD (80 atoms): 95 s on 16 vCPUs (AMD EPYC).", "r²SCAN+rVV10 relaxation of a slab, 5 runs (32 to 80 atoms): 41 to 336 s each on 16 vCPUs (AMD EPYC, Intel Xeon).", "r²SCAN+rVV10 levels of a slab (80 atoms): 320 s on 16 vCPUs (Intel Xeon)."]}